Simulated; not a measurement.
{"formula": "Mo", "space_group": "Im-3m", "property": "sound speeds, the Debye temperature, and rough estimates of the thermal conductivity", "method": {"name": "Christoffel's equation for sound, starting from the crystal as relaxed in r²SCAN+rVV10", "program": "dft", "run_in": "r²SCAN+rVV10", "by_quantity": ["Debye temperature, longitudinal speed of sound, transverse speed of sound: r²SCAN+rVV10, from the elastic constants"], "in_general": "The elastic constants, from strained cells in the ground state's own method, give the speeds and the Debye temperature. Cahill's model gives the conductivity of a glass, and Slack's formula a rough one for the crystal, with no scattering calculated and the anharmonicity guessed from Poisson's ratio. In our test on 51 measured crystals, with r²SCAN's elastic constants, Slack's was typically off by a factor of 2.6, either way. The ground state's own program gives the stresses. Our own scripts fit the elastic constants to them, and apply the published formulas."}, "values": {"longitudinal_sound_speed_of_a_polycrystal_in_km/s": 6.65, "shear_sound_speed_of_a_polycrystal_in_km/s": 3.56, "Debye_mean_of_the_sound_speeds_in_km/s": 3.96, "highest_sound_speed_in_any_direction_in_km/s": 7.01, "lowest_sound_speed_in_any_direction_in_km/s": 3.26, "acoustic_impedance_of_a_polycrystal_in_MRayl": 68.2, "Debye_temperature_from_the_elastic_constants_in_K": 473, "least_lattice_thermal_conductivity_at_300_K_by_Cahill's_model_in_W/(m_K)": 1.04, "lattice_thermal_conductivity_at_300_K_by_Slack's_formula_in_W/(m_K)": null}, "structure": {"cell": {"a": 3.144}, "sites": [["Mo", "2a", 0, 0, 0]], "relaxed_in": "r²SCAN+rVV10", "starting_structure": "a measured one from the Crystallography Open Database"}, "notes_on_the_results": {"notes": ["Sound, from the elastic constants by the DFT code's r²SCAN+rVV10: in a polycrystal 6.65 km/s lengthwise and 3.56 in shear, from a bulk modulus of 279 GPa, a shear modulus of 130 GPa and a density of 10.26 g/cm³. Its acoustic impedance is 68.2 MRayl.", "The three waves' speeds in km/s are 7.01, 3.26 and 3.26 along a. Over all directions they range from 3.26 to 7.01.", "Debye temperature: 473 K, from a mean speed of 3.96 km/s, which is over the single crystal's directions and weights the slowest waves most.", "Cahill's model gives 1.04 W/(m K) at 300 K for the conductivity that its lattice would have as a glass, which is roughly the least that it could have.", "In r²SCAN+rVV10 it is a metal, whose electrons carry and scatter heat, so Slack's estimate is left out."]}, "run_times": {"this_calculation": ["r²SCAN+rVV10 relaxation in a fixed cell for the elastic constants, 2 runs (1 atom, 30×30×30 k-mesh, 1 step): 9 to 10 s each on 16 vCPUs (Intel Xeon)."]}}